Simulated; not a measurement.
{"formula": "Tb3WO6(BO3)", "space_group": "P6_3", "property": "Bader charges", "method": {"name": "r²SCAN, with Bader's analysis of the density", "program": "our DFT code", "known_error": "In our tests on ten compounds of lanthanides with 4f in the core, our DFT code's charge on the lanthanide was 0.03 to 0.08 e higher than VASP's, and no other element's differed by more."}, "notes": ["Sites are numbered by element in the order of the structure's list, and are given only where an element's atoms differ by 0.05 e or more.", "A Bader charge is not an oxidation state: in a salt it's usually smaller, and in an alloy it also counts how the atoms share the space.", "Our own script averages the atoms' charges, and gives any maximum of the density on a bond between two like atoms of a non-metal or metalloid to those atoms.", "The values leave out spin–orbit coupling.", "The remaining notes are on the crystal's structure and ground state.", "Tb is calculated as trivalent, with its 4f electrons held in the core, so their moment and levels are left out. Its PAW file is pslibrary's, regenerated with an added f projector that was set by agreement with VASP.", "Tb's filled 4f level can really lie above the anions' bands, and narrow the gap greatly.", "The gap in r²SCAN is usually too narrow, unless a real 4f level lies inside it.", "The ground state's values with spin–orbit coupling are our DFT code's without it, plus the changes that VASP finds in r²SCAN, since our DFT code can't add it with our PAW files that hold 4f electrons in the core."], "structure": {"cell": {"a": 8.478, "c": 5.363}, "sites": [["Tb", "6c", 0.0833, 0.358, 0], ["W", "2b", "1/3", "2/3", 0.458], ["B", "2a", 0, 0, 0.3368], ["O", "6c", 0.0523, 0.181, 0.3462], ["O", "6c", 0.1337, 0.619, 0.2245], ["O", "6c", 0.1977, 0.7315, 0.6653]], "relaxed_in": "r²SCAN", "starting_structure": "a calculated one from the Materials Project"}, "values": {"mean_charges_e": {"Tb": 2.27, "W": 3.11, "B": 2.4, "O": -1.37}, "charges_of_unlike_sites_e": {"O1": -1.56, "O2": -1.31, "O3": -1.23}, "mean_basin_volumes_Å3": {"Tb": 13.5, "W": 8.8, "B": 1.4, "O": 12.9}}, "ground_state": {"method": "r²SCAN", "program": "our DFT code", "energy_above_hull_meV_per_atom": 3, "magnetic_order_without_4f_moments": "none"}, "run_times": {"this_property": ["Our DFT code, r²SCAN single point with Bader charges (28 atoms, 175 k-points): 39 s on 16 vCPUs (AMD EPYC)."]}}